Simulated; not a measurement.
{"formula": "FePd6Au5", "space_group": "Cmmm", "property": "relaxed structure and formation energy", "method": {"name": "r²SCAN", "program": "dft", "known_error": "On magnetic metals in our tests, it missed measured formation enthalpies by 0.08 eV per atom and volumes by 2% on average. Its competing phases and elements may have used any of our builds. Put on one zero, their energies agreed within 0.13 meV per atom in nine of ten, but about one magnetic run in fifty ended in another state."}, "notes": ["A learned potential took the relaxation's first steps, and DFT finished it. No distortion of lower symmetry was looked for, except any that an order of spins or orbitals brings, so the crystal may be unstable against one.", "The values with spin–orbit coupling rest on a further run, with no atom moved and the spins started along c. All the others leave it out.", "The hull is built from a list of measured and predicted phases of these elements, in the same method. Most of those were relaxed by a learned potential and then loosely by DFT, which in a few left the potential's cell as it was.", "In our tests the cohesive energies of 22 transition metals missed by 0.4 eV per atom on average, and a compound carries its elements' errors in proportion.", "The states at the Fermi level are averaged over about 0.1 eV.", "A label such as Pd1 counts that element's sites, in the structure's order.", "The formation energy is relative to ferromagnetic bcc Fe, fcc Pd (ferromagnetic in r²SCAN, unlike the real metal; the moments lower that metal by about 10 meV per Pd atom) and fcc Au.", "Our list of phases has no other structure of this formula, so none was compared.", "r²SCAN puts the magnetic metals Cr, Fe and Co too low in energy beside many of their compounds, so one that has been made can seem unstable, most of all where that element is among its competing phases. In our tests, the formation energies of CoSb, Co₂P, Zr₂Co, HfCo₂, FeGe, FeSi and Cr₃Si lay about 0.1 to 0.2 eV per atom above measured ones, but those of Pt's alloys with Cr or Fe (CrPt₃, FePt, FePt₃ and Fe₃Pt) lay about as far below.", "r²SCAN can give a metal moments that are too large, or that the real one lacks, and can choose the wrong order."], "caution": "Some of these results are doubtful; see the notes after them.", "values": {"formation_energy_eV_per_atom": -0.124, "energy_above_hull_meV_per_atom": 6, "cohesive_energy_eV_per_atom": 3.99, "band_gap_eV": 0.0, "states_at_fermi_level_per_eV_per_atom": 0.4, "unenhanced_sommerfeld_coefficient_mJ_per_K2_per_mol_of_atoms": 0.95, "density_g_per_cm3": 14.69, "volume_Å3_per_atom": 15.82, "magnetic_order": "ferromagnetic", "kind_of_order_is_decided_in_this_method": false, "net_moment_μB_per_formula_unit": 4.54, "formation_energy_with_spin_orbit_eV_per_atom": -0.131, "band_gap_with_spin_orbit_eV": 0.0, "states_at_fermi_level_with_spin_orbit_per_eV_per_atom": 0.42, "dimensions_of_bonding": 3, "is_polar": false, "nearest_neighbours_Å": {"Pd–Au": 2.71, "Fe–Pd": 2.72}, "neighbours": {"Fe": "8 Pd at 2.72 Å and 4 Au at 2.88 Å [cuboctahedron]", "Pd1": "6 Au (2 at 2.71 and 4 at 2.86 Å), 2 Fe at 2.72 Å and 4 Pd at 2.85 Å [cuboctahedron]", "Pd2": "1 Fe at 2.72 Å, 7 Au at 2.76 to 2.86 Å and 4 Pd (2 at 2.85 and 2 at 2.95 Å) [cuboctahedron]", "Au1": "8 Pd (4 at 2.79 and 4 at 2.86 Å) and 4 Au at 2.88 Å [cuboctahedron]", "Au2": "8 Pd (2 at 2.71, 4 at 2.76 and 2 at 2.80 Å), 2 Fe at 2.88 Å and 2 Au at 2.89 Å [cuboctahedron]", "Au3": "8 Pd (4 at 2.82 and 4 at 2.86 Å) and 4 Au (2 at 2.88 and 2 at 2.89 Å) [cuboctahedron]"}, "lowest_mixture_of_other_formulas": [{"formula": "FePd4Au3", "space_group": "P4/mmm", "share_of_atoms": 0.667, "formation_energy_eV_per_atom": -0.139, "structure_is_by_analogy": true}, {"formula": "PdAu", "space_group": "I4_1/amd", "share_of_atoms": 0.333, "formation_energy_eV_per_atom": -0.111, "structure_is_from": "our own calculations"}], "energy_above_that_mixture_meV_per_atom": 6}, "structure": {"cell": {"a": 4.077, "b": 12.218, "c": 7.622}, "sites": [["Fe", "2a", 0, 0, 0], ["Pd", "4l", 0, 0.5, 0.2363], ["Pd", "8n", 0, 0.1625, 0.2438], ["Au", "2d", 0, 0, 0.5], ["Au", "4i", 0, 0.3338, 0], ["Au", "4j", 0, 0.3339, 0.5]], "relaxed_in": "r²SCAN", "before_relaxation": {"source": "a calculated one from the Alexandria database", "space_group": "Cmmm", "cell": {"a": 4.091, "b": 12.201, "c": 7.826}, "sites": [["Fe", "2a", 0, 0, 0], ["Pd", "4l", 0, 0.5, 0.2385], ["Pd", "8n", 0, 0.163, 0.2433], ["Au", "2d", 0, 0, 0.5], ["Au", "4i", 0, 0.3352, 0], ["Au", "4j", 0, 0.3335, 0.5]]}}, "notes_on_the_results": {"notes": ["The relaxed crystal is itself among the listed phases, one from Alexandria.", "The magnetic order is undecided, since the lowest states are too close to rank with confidence."]}, "run_times": {"relaxation_and_ground_state": ["The learned potential PET-OMat, first guess at the structure, which DFT may not use (12 atoms): 13 s on 4 vCPUs (AMD EPYC).", "r²SCAN single point, 4 runs (12 atoms): from 12 s (162 k-points, light settings) to 22 s (192 k-points, spin-polarised, light settings) on 4 vCPUs (AMD EPYC), summing to 68 s.", "r²SCAN single point, 9 runs (spin-polarised): from 16 s (24 atoms, 81 k-points, light settings) to 62 s (48 atoms, 48 k-points, light settings) on 16 vCPUs (AMD EPYC), summing to 4.7 min.", "r²SCAN relaxation, 4 runs (spin-polarised): from 25 s (12 atoms, 216 k-points, 6 steps) to 95 s (24 atoms, 288 k-points, 5 steps) on 16 vCPUs (AMD EPYC), summing to 3.4 min.", "r²SCAN single point with band energies (12 atoms, 576 k-points, bands at 217 k-points, spin-polarised): 47 s on 16 vCPUs (AMD EPYC).", "r²SCAN single point with density of states (12 atoms, 96 k-points, 768-point k-mesh for the density of states, spin-polarised): 29 s on 16 vCPUs (AMD EPYC).", "r²SCAN+SOC single point with density of states (12 atoms, 96 k-points, 768-point k-mesh for the density of states): 64 s on 16 vCPUs (AMD EPYC).", "Together these used 2.9 vCPU-hours."]}}